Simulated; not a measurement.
{"formula": "Ni2Rh3Pt4", "space_group": "C2/m", "property": "plasma frequency and Fermi velocity", "method": {"name": "r²SCAN", "program": "The DFT code and BoltzTraP2 26.3.1", "known_error": "In our tests on 28 metals, its plasma frequencies missed the measured ones by 13% in the median and were mostly too high, most of all in the magnets Fe and FeSn, at 1.7 and 2.6 times the measured."}, "notes": ["BoltzTraP2 interpolated the bands from 9434 irreducible k-points. The sums over the Fermi surface are at 300 K, without spin–orbit coupling. The plasma frequency is Drude's, unscreened. All electrons are taken to have one mean free path λ, which isn't calculated. Correlations that make electrons heavier are left out.", "These are the figures of the magnetic order that is given, and can change much with that order.", "The remaining notes are on the crystal's structure and ground state.", "The magnetic orders were compared without spin–orbit coupling, which is strong on Rh, and can change which is lowest.", "r²SCAN can give a metal moments that are too large, or that the real one lacks, and can choose the wrong order."], "structure": {"cell": {"a": 8.559, "b": 3.803, "c": 8.109, "beta": 108.16}, "sites": [["Ni", "4i", 0.3342, 0, 0.7766], ["Rh", "2a", 0, 0, 0], ["Rh", "4i", 0.331, 0, 0.448], ["Pt", "4i", 0.0005, 0, 0.3299], ["Pt", "4i", 0.3308, 0, 0.112]], "relaxed_in": "r²SCAN", "starting_structure": "a calculated one from the Alexandria database"}, "values": {"plasma_frequency_eV": 4.91, "rms_fermi_velocity_1e5_m_per_s": 3.35, "resistivity_times_mean_free_path_1e-16_ohm_m2": 7.74, "lowest_plasma_frequency_eV": 4.25, "highest_plasma_frequency_eV": 5.29, "resistivity_times_mean_free_path_along_best_axis_1e-16_ohm_m2": 6.96, "resistivity_times_mean_free_path_along_worst_axis_1e-16_ohm_m2": 9.87, "spin_polarisation_of_current_percent": -21}, "ground_state": {"method": "r²SCAN", "program": "dft", "energy_above_hull_meV_per_atom": 30, "magnetic_order": "ferromagnetic"}, "notes_on_the_results": {"notes": ["The plasma frequency is 5.29 eV at 7° from the normal to the ab plane, 5.12 along b and 4.25 at 7° from a, with a root mean square of 4.91.", "The resistivity times λ is 6.96 × 10⁻¹⁶ Ω m² at 5° from the normal to the ab plane, 7.00 along b and 9.87 at 5° from a, with a harmonic mean of 7.74.", "The mean plasma frequency is 3.08 eV for the majority spin and 3.83 eV for the minority spin, which add in squares. In these sums the two spins have 0.48 and 0.67 states per eV and atom, with root-mean-square velocities of 3.25 and 3.42 × 10⁵ m/s. With one relaxation time, the current's spin polarisation is 21%, in favour of the minority spin."]}, "run_times": {"this_property": ["r²SCAN single point with band energies, 42 runs (9 atoms, 882 k-points, spin-polarised): from 26 s (bands at 399 k-points) to 44 s (bands at 429 k-points) on 16 vCPUs, summing to 26 min.", "BoltzTraP2, band interpolation and Boltzmann transport, 3 runs (9 atoms): from 9 s (21 bands, 164 irreducible k-points) to 19 s (21 bands, 1,214 irreducible k-points) on 4 vCPUs (Intel Xeon), summing to 41 s.", "BoltzTraP2, band interpolation and Boltzmann transport, 2 runs (9 atoms, 22 bands): 62 s (3,989 irreducible k-points) and 4.8 min (9,434 irreducible k-points) on 32 vCPUs (AMD EPYC).", "Together these used 10 vCPU-hours."]}}